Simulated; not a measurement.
{"formula": "Cs3HgZn2F9", "space_group": "P-3m1", "property": "refractive index and optical absorption", "method": {"name": "r²SCAN by independent particles, moved to HSE06's gap, without excitons, local fields, phonons or spin–orbit coupling", "program": "dft", "known_error": "In our tests on 54 crystals with direct gaps over 1.2 eV, it missed the refractive index measured below the gap by 3% on average, while Abbe numbers were about a quarter too high, and absorption near the edge was often only half the measured."}, "notes": ["If p, d or f levels of Hg form a band edge, spin–orbit coupling mixes them, which can brighten a weak or forbidden transition, though not one that parity forbids, and can shrink the spread between polarisations.", "The onsets rest on HSE06's gap, which is too narrow in such halides, and leave out excitons, which lower a real edge and so take back part of that error. In our tests on five, that gap lay from 1.5 eV under the measured edge of absorption to 0.3 above it.", "Coordinates of k are in the reciprocal axes of the conventional cell.", "The remaining notes are on the crystal's structure and ground state.", "The gap of a halide in r²SCAN is typically 25 to 35% too narrow, by our tests."], "values": {"refractive_index_at_long_wavelengths": 1.63, "electronic_permittivity": 2.65, "refractive_index_at_589_nm": 1.65, "birefringence_at_long_wavelengths": 0.001, "birefringence_at_589_nm": 0.001, "abbe_number": 53, "onset_of_direct_absorption_at_1_per_μm_eV": 5.15, "onset_above_band_gap_eV": 0.95, "onset_of_direct_absorption_at_10_per_μm_eV": 5.73, "direct_absorption_at_589_nm_per_μm": 0, "efficiency_of_an_ideal_solar_cell_0.5_μm_thick_by_direct_absorption_percent": 0.0}, "structure": {"cell": {"a": 6.107, "c": 7.513}, "sites": [["Cs", "1a", 0, 0, 0], ["Cs", "2d", "1/3", "2/3", 0.3349], ["Hg", "1b", 0, 0, 0.5], ["Zn", "2d", "1/3", "2/3", 0.8474], ["F", "3e", 0.5, 0, 0], ["F", "6i", 0.1776, 0.8224, 0.6839]], "relaxed_in": "r²SCAN", "starting_structure": "a calculated one from the Alexandria database"}, "ground_state": {"method": "r²SCAN", "program": "dft", "energy_above_hull_meV_per_atom": 13, "magnetic_order": "none"}, "notes_on_the_results": {"notes": ["Every transition is moved up by 1.47 eV, which makes the least direct gap 4.53 eV, as in HSE06. The band gap in HSE06 is 4.20 eV, and without phonons nothing is absorbed between the two.", "The transition across r²SCAN's least direct gap, at a point near k = (0.06, 0, 0.15), is weak: its Kane energy 2|p|²/m is 0.03 eV, as a mean over polarisations (0.05 across c and 0.00 along c). The first transition at that point whose mean Kane energy is 1 eV or more lies 1.11 eV higher.", "Direct absorption that is under 1 per μm, but can still matter in a thick piece, begins at the least direct gap of 4.53 eV.", "Some polarisation reaches 1 per μm at 5.09 eV, and at 5.26 eV all of them do, a spread of 0.17 eV. By axis, it is first reached at 5.09 eV across c and 5.26 eV along c.", "Up to 12 eV, the mean ε₂, smoothed by 0.1 eV, has peaks of 1.7 at 6.3 eV, 1.8 at 9.4 eV and 1.3 at 10.7 eV.", "Spin–orbit coupling, which is left out, narrows the band gap by 0.06 eV, but hardly changes the least direct one."]}, "run_times": {"this_property": ["HSE06 single point with band energies (15 atoms, 36 k-points, bands at 3 k-points): 36 s on 16 vCPUs (Intel Xeon).", "r²SCAN single point with independent-particle optics (15 atoms, 100 k-points, 117 bands, k·p interpolation between the k-points): 67 s on 4 vCPUs (Intel Xeon).", "r²SCAN single point with independent-particle optics (15 atoms, 100 k-points, 1 k-point for the optics, 26 empty bands): 25 s on 4 vCPUs (Intel Xeon).", "Together these used 16 vCPU-minutes."]}}